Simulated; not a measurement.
{"material": "amorphous Si₀.₉Ga₀.₁O₁.₄₂N₀.₃₅ on Si", "family": "amorphous insulators on silicon, germanium and other cubic channels", "design": {"channel": "Si", "host": "Si", "guest": "Ga", "share": 0.1, "nitrogen": 0.2}, "what": "one periodic stack of amorphous Si₀.₉Ga₀.₁O₁.₄₂N₀.₃₅ and Si(001), with two interfaces", "formula": "Ga5N21O82Si133", "method": "A stack is periodic, with two abrupt interfaces on Si(001), and has no native oxide, interlayer, hydrogen or fixed charge. The insulator has just enough extra anions to take the electrons of the faces' cut bonds. The insulator was melted and quenched between the faces by the learned potential PET-MAD, with every mass set to 25 u, under restraints that keep the channel whole, its back bonds free of anions, the anions apart and the film unpolarised. Then r²SCAN relaxed it for up to about eight steps at one k-point, with the channel's inner planes held, and lined up the two sides by the potentials at their atoms. The insulator's edges are medians over 5 cells of the glass alone, which PET-MAD quenched and r²SCAN relaxed. They are from PBE0 with 1/ε∞ of exact exchange, in one snapshot of PET-MAD's zero-point and 300 K vibrations. The channel's edges are HSE06's at r²SCAN's lattice, with the valence edge raised as spin–orbit coupling raises r²SCAN's. The code is our DFT code, but for the channel's lattice and spin–orbit shift and the glass's ε∞, which are VASP's.", "check_against_measurements": {"summary": "This method failed its check, against internal photoemission from one group on 12 channels and photoemission from seven groups on silicon. Between channels, a change in the insulator's conduction edge over the channel's valence edge was 0.68 eV off (root mean square), where 0.5 was allowed and predicting no change gives 0.70. A change of insulator was 0.69 eV off for electrons, against 0.64, and 0.87 for holes, against 0.92. Without silica, both were about twice as far off as predicting no change. Against internal photoemission, the conduction edges of insulators other than silica lay 0.5 eV too low on silicon, on average, and 0.5 eV too high on germanium. Barriers for holes were 0.7 eV too high on average, and Al₂O₃'s and HfO₂'s on silicon 0.9 to 2.3 eV too high. Nine of the alloy channels weren't compared, SiGe among them. The channel's gap, which the barrier for electrons subtracts, is unchecked, as are the density, the permittivity and the bonds.", "properties": {}}, "caveats": ["The potential feels no long-range field, and it sets where the ions near the interface end up, and so the interface's dipole. Melting eight pairs again in r²SCAN moved their mean barriers by up to 0.7 eV, and the standard errors leave that out.", "A stack has a gap if r²SCAN gives it over 0.3 eV at its one k-point. The others are averaged in, and the mean is unsound if they are the majority.", "By our own rule, a cell is partly crystallised if its cations' strongest Bragg peak is over half a perfect crystal's. Glassy ones have 0.15 to 0.4 of it, and some lie between.", "The hybrid's gaps of these glasses can miss those of real films by about 2 eV either way. Silica's is 9.9 eV against a measured 8.9 (Afanas'ev and Stesmans, 2000)."], "against_photoemission": "This very pair wasn't compared. In the check's SiO₂ on Si, the insulator's conduction edge over the channel's valence edge is 0.11 eV below the median of 3 series of measurements (whose values span 0.2 eV), and the barrier for holes is 1.13 eV above the median of 5 series of measurements (whose values span 0.5 eV). Nitrogen moves the valence edge, and this design may miss by another amount.", "this_stack": {"electron_barrier_ev": 1.07, "hole_barrier_ev": 5.196, "r2scan_gap_at_one_k_point_ev": 0.53}, "mean_of_all_stacks": {"electron_barrier_ev": 2.432, "hole_barrier_ev": 3.837, "percent_with_a_gap": 60.0}, "partly_crystallised": false, "strongest_bragg_peak_of_the_cations": 0.209, "mean_atom_of_the_channel_faces": {"bonds_to_insulator_anions": 2.0, "bonds_to_insulator_cations": 0.0, "bonds_along_the_face": 0.0, "share_with_under_four_bonds": 0.0}, "largest_force_left_ev_angstrom": 0.068, "quench_ps": 13.8, "structure_from_learned_potential": {"lattice_angstrom": [[10.88, 0.0, 0.0], [0.0, 10.88, 0.0], [0.0, 0.0, 31.838]], "sites_fractional": [["Si", 0.9468, 0.9673, 0.4285], ["Si", 0.2371, 0.2568, 0.4308], ["Si", 0.0294, 0.5145, 0.4192], ["Si", 0.2166, 0.7375, 0.4227], ["Si", 0.5175, 0.0043, 0.4352], ["Si", 0.7144, 0.2311, 0.4318], ["Si", 0.5398, 0.5528, 0.425], ["Si", 0.7471, 0.7511, 0.4153], ["Si", 0.1354, 0.3738, 0.3794], ["Si", 0.3711, 0.1212, 0.3925], ["Si", 0.1057, 0.8787, 0.384], ["Si", 0.3775, 0.638, 0.3847], ["Si", 0.6189, 0.3783, 0.3873], ["Si", 0.8626, 0.1284, 0.3876], ["Si", 0.6176, 0.885, 0.3817], ["Si", 0.8783, 0.6195, 0.3804], ["Si", 0.9971, 0.2471, 0.3429], ["Si", 0.2472, 0.0016, 0.345], ["Si", 0.998, 0.7495, 0.3393], ["Si", 0.2596, 0.505, 0.3408], ["Si", 0.4933, 0.248, 0.345], ["Si", 0.75, 0.0047, 0.3411], ["Si", 0.4989, 0.7551, 0.3401], ["Si", 0.7472, 0.4933, 0.3415], ["Si", 0.125, 0.125, 0.299], ["Si", 0.375, 0.375, 0.299], ["Si", 0.125, 0.625, 0.299], ["Si", 0.375, 0.875, 0.299], ["Si", 0.625, 0.125, 0.299], ["Si", 0.875, 0.375, 0.299], ["Si", 0.625, 0.625, 0.299], ["Si", 0.875, 0.875, 0.299], ["Si", 0.0, 0.0, 0.2563], ["Si", 0.25, 0.25, 0.2563], ["Si", 0.0, 0.5, 0.2563], ["Si", 0.25, 0.75, 0.2563], ["Si", 0.5, 0.0, 0.2563], ["Si", 0.75, 0.25, 0.2563], ["Si", 0.5, 0.5, 0.2563], ["Si", 0.75, 0.75, 0.2563], ["Si", 0.125, 0.375, 0.2136], ["Si", 0.375, 0.125, 0.2136], ["Si", 0.125, 0.875, 0.2136], ["Si", 0.375, 0.625, 0.2136], ["Si", 0.625, 0.375, 0.2136], ["Si", 0.875, 0.125, 0.2136], ["Si", 0.625, 0.875, 0.2136], ["Si", 0.875, 0.625, 0.2136], ["Si", 0.0, 0.25, 0.1709], ["Si", 0.25, 0.0, 0.1709], ["Si", 0.0, 0.75, 0.1709], ["Si", 0.25, 0.5, 0.1709], ["Si", 0.5, 0.25, 0.1709], ["Si", 0.75, 0.0, 0.1709], ["Si", 0.5, 0.75, 0.1709], ["Si", 0.75, 0.5, 0.1709], ["Si", 0.125, 0.125, 0.1281], ["Si", 0.375, 0.375, 0.1281], ["Si", 0.125, 0.625, 0.1281], ["Si", 0.375, 0.875, 0.1281], ["Si", 0.625, 0.125, 0.1281], ["Si", 0.875, 0.375, 0.1281], ["Si", 0.625, 0.625, 0.1281], ["Si", 0.875, 0.875, 0.1281], ["Si", 0.0092, 0.9922, 0.0863], ["Si", 0.2448, 0.2547, 0.0836], ["Si", 0.0061, 0.4928, 0.0829], ["Si", 0.2536, 0.7478, 0.0854], ["Si", 0.4943, 0.0058, 0.0863], ["Si", 0.7592, 0.245, 0.0837], ["Si", 0.5109, 0.4914, 0.0836], ["Si", 0.753, 0.7515, 0.0852], ["Si", 0.1273, 0.3706, 0.0335], ["Si", 0.3706, 0.1289, 0.0429], ["Si", 0.1383, 0.8781, 0.0413], ["Si", 0.3798, 0.6199, 0.0443], ["Si", 0.651, 0.3757, 0.0373], ["Si", 0.892, 0.1163, 0.0432], ["Si", 0.6232, 0.886, 0.0458], ["Si", 0.893, 0.6323, 0.0428], ["Si", 0.0136, 0.2185, 0.9912], ["Si", 0.2248, 0.0314, 0.9965], ["Si", 0.0524, 0.7207, 0.0003], ["Si", 0.2609, 0.5152, 0.9934], ["Si", 0.512, 0.2412, 0.0031], ["Si", 0.782, 0.9678, 0.0049], ["Si", 0.5163, 0.7419, 0.0062], ["Si", 0.7449, 0.5586, 0.9958], ["O", 0.2513, 0.6786, 0.7491], ["O", 0.4269, 0.828, 0.7284], ["Si", 0.3936, 0.1631, 0.6994], ["O", 0.6511, 0.374, 0.6427], ["Si", 0.0499, 0.0591, 0.856], ["O", 0.8416, 0.8131, 0.8977], ["O", 0.3911, 0.3118, 0.7026], ["Si", 0.4094, 0.41, 0.4947], ["O", 0.3541, 0.1193, 0.9002], ["N", 0.0836, 0.6875, 0.6681], ["O", 0.716, 0.9606, 0.8313], ["Si", 0.4494, 0.4312, 0.9325], ["O", 0.3156, 0.4581, 0.7642], ["O", 0.3062, 0.9204, 0.5391], ["N", 0.7085, 0.1966, 0.9036], ["O", 0.2562, 0.8178, 0.4635], ["O", 0.9332, 0.7307, 0.5076], ["Si", 0.6323, 0.5882, 0.738], ["O", 0.228, 0.7864, 0.8216], ["O", 0.6703, 0.325, 0.7192], ["Si", 0.6549, 0.3298, 0.7707], ["O", 0.2102, 0.2599, 0.7573], ["Si", 0.8995, 0.2221, 0.5673], ["O", 0.5029, 0.3277, 0.7774], ["O", 0.9243, 0.2632, 0.9509], ["Si", 0.1539, 0.7491, 0.7799], ["N", 0.7837, 0.6172, 0.9447], ["O", 0.649, 0.6535, 0.4375], ["O", 0.9761, 0.2716, 0.6092], ["Si", 0.3565, 0.8542, 0.8322], ["O", 0.2875, 0.9546, 0.9566], ["O", 0.7112, 0.5553, 0.6959], ["Si", 0.629, 0.0276, 0.6596], ["N", 0.8609, 0.0774, 0.582], ["Si", 0.1675, 0.2915, 0.8292], ["O", 0.4459, 0.3425, 0.973], ["N", 0.3822, 0.872, 0.8844], ["N", 0.2474, 0.6217, 0.5994], ["O", 0.5089, 0.1146, 0.6737], ["N", 0.0887, 0.861, 0.7487], ["O", 0.6988, 0.3362, 0.8245], ["Ga", 0.8515, 0.9129, 0.8551], ["O", 0.6323, 0.1202, 0.5381], ["Si", 0.822, 0.0904, 0.7314], ["Si", 0.3516, 0.5927, 0.6373], ["O", 0.2552, 0.0697, 0.605], ["O", 0.5737, 0.5103, 0.927], ["Si", 0.8636, 0.2275, 0.9059], ["Si", 0.3706, 0.3234, 0.7535], ["O", 0.852, 0.4874, 0.6112], ["Si", 0.3563, 0.8369, 0.5007], ["O", 0.3184, 0.2288, 0.8251], ["O", 0.8351, 0.8569, 0.4416], ["O", 0.0512, 0.6497, 0.7949], ["Si", 0.2901, 0.984, 0.9076], ["O", 0.5701, 0.8935, 0.6707], ["N", 0.7327, 0.1642, 0.7688], ["O", 0.3535, 0.4701, 0.5368], ["Si", 0.2088, 0.0168, 0.6491], ["Ga", 0.907, 0.0446, 0.6381], ["O", 0.6176, 0.6324, 0.0037], ["Si", 0.5163, 0.2111, 0.543], ["O", 0.13, 0.178, 0.4553], ["O", 0.7764, 0.308, 0.5643], ["O", 0.5933, 0.9631, 0.9141], ["O", 0.1978, 0.3121, 0.8794], ["O", 0.4451, 0.4873, 0.6252], ["N", 0.8784, 0.4969, 0.5271], ["Si", 0.4335, 0.8388, 0.6778], ["O", 0.9829, 0.4249, 0.4563], ["O", 0.3686, 0.7037, 0.5237], ["O", 0.7743, 0.0441, 0.9607], ["N", 0.7751, 0.0684, 0.6791], ["O", 0.7404, 0.9063, 0.5379], ["O", 0.8726, 0.3675, 0.6789], ["Si", 0.6526, 0.0844, 0.9359], ["N", 0.4529, 0.3447, 0.887], ["Si", 0.7282, 0.4097, 0.6835], ["Si", 0.5165, 0.8349, 0.9124], ["O", 0.5121, 0.2852, 0.5868], ["N", 0.965, 0.246, 0.5187], ["Si", 0.1383, 0.162, 0.7283], ["Si", 0.0534, 0.1316, 0.4965], ["Si", 0.0964, 0.6211, 0.6174], ["Si", 0.8092, 0.4297, 0.8417], ["Ga", 0.8762, 0.882, 0.5065], ["O", 0.4851, 0.5807, 0.7259], ["O", 0.4694, 0.7885, 0.8075], ["O", 0.821, 0.8339, 0.9847], ["Ga", 0.0724, 0.839, 0.6905], ["O", 0.5989, 0.7255, 0.8912], ["O", 0.1568, 0.6206, 0.9889], ["N", 0.5425, 0.1288, 0.827], ["N", 0.9717, 0.0061, 0.48], ["O", 0.1607, 0.9989, 0.8823], ["O", 0.669, 0.4888, 0.7726], ["O", 0.3862, 0.1412, 0.5394], ["Si", 0.947, 0.3975, 0.6355], ["O", 0.4282, 0.708, 0.6545], ["O", 0.6453, 0.7303, 0.7529], ["N", 0.1253, 0.1273, 0.9752], ["O", 0.0826, 0.1736, 0.825], ["O", 0.4811, 0.7876, 0.9588], ["N", 0.0588, 0.9711, 0.6527], ["O", 0.4792, 0.5167, 0.4693], ["N", 0.1355, 0.5809, 0.5212], ["Si", 0.5593, 0.4133, 0.6056], ["Si", 0.3419, 0.5719, 0.734], ["O", 0.6386, 0.0164, 0.6094], ["Si", 0.3344, 0.2523, 0.881], ["N", 0.9978, 0.1085, 0.7388], ["O", 0.4674, 0.9157, 0.4751], ["O", 0.6384, 0.497, 0.5722], ["Si", 0.03, 0.5065, 0.7847], ["O", 0.2764, 0.5432, 0.6859], ["O", 0.9357, 0.1033, 0.8859], ["Si", 0.5362, 0.8272, 0.7637], ["Si", 0.994, 0.6183, 0.5328], ["O", 0.515, 0.3091, 0.505], ["N", 0.9887, 0.9544, 0.8224], ["O", 0.1466, 0.097, 0.534], ["O", 0.1226, 0.4191, 0.8109], ["Si", 0.6742, 0.6022, 0.9061], ["O", 0.8881, 0.3446, 0.8738], ["O", 0.3253, 0.5087, 0.9448], ["O", 0.3328, 0.9889, 0.8096], ["O", 0.4025, 0.1426, 0.7521], ["O", 0.7405, 0.5428, 0.8645], ["O", 0.8953, 0.4677, 0.8016], ["O", 0.3075, 0.908, 0.6622], ["O", 0.6202, 0.1157, 0.4458], ["N", 0.0788, 0.4737, 0.6436], ["Si", 0.6564, 0.0555, 0.7991], ["Si", 0.1115, 0.5463, 0.6892], ["O", 0.3086, 0.3452, 0.4641], ["O", 0.0593, 0.4945, 0.7335], ["O", 0.5837, 0.9672, 0.7648], ["Ga", 0.5932, 0.2554, 0.8651], ["Si", 0.4087, 0.113, 0.8034], ["Si", 0.9864, 0.9645, 0.769], ["Si", 0.7828, 0.4584, 0.5671], ["Si", 0.2698, 0.5971, 0.5429], ["Si", 0.8979, 0.3719, 0.4935], ["O", 0.5565, 0.1342, 0.9703], ["O", 0.1241, 0.6234, 0.4326], ["O", 0.0091, 0.7475, 0.9516], ["O", 0.8461, 0.9496, 0.7507], ["Si", 0.2745, 0.0571, 0.5544], ["N", 0.2391, 0.121, 0.6898], ["O", 0.9945, 0.6622, 0.5841], ["Si", 0.8634, 0.7556, 0.9434], ["Si", 0.7169, 0.0271, 0.5658], ["O", 0.776, 0.3124, 0.4698]]}, "structure_after_r2scan": {"lattice_angstrom": [[10.88, 0.0, 0.0], [0.0, 10.88, 0.0], [0.0, 0.0, 31.838]], "sites_fractional": [["Si", 0.9439, 0.9655, 0.4285], ["Si", 0.2349, 0.2548, 0.4316], ["Si", 0.0277, 0.5137, 0.42], ["Si", 0.213, 0.735, 0.4228], ["Si", 0.5148, 0.0033, 0.435], ["Si", 0.7108, 0.2285, 0.4319], ["Si", 0.5369, 0.5524, 0.4257], ["Si", 0.7437, 0.7486, 0.4156], ["Si", 0.133, 0.3724, 0.3804], ["Si", 0.3681, 0.1196, 0.3933], ["Si", 0.1025, 0.8766, 0.3845], ["Si", 0.3756, 0.6375, 0.3852], ["Si", 0.6162, 0.3778, 0.388], ["Si", 0.8602, 0.1269, 0.3882], ["Si", 0.6156, 0.8836, 0.382], ["Si", 0.8768, 0.6182, 0.3813], ["Si", 0.9959, 0.2459, 0.3429], ["Si", 0.2455, 0.9997, 0.345], ["Si", 0.9959, 0.7473, 0.3393], ["Si", 0.2579, 0.5033, 0.3412], ["Si", 0.492, 0.2469, 0.3451], ["Si", 0.7485, 0.003, 0.3411], ["Si", 0.4973, 0.7536, 0.3402], ["Si", 0.7463, 0.4922, 0.3418], ["Si", 0.125, 0.125, 0.299], ["Si", 0.375, 0.375, 0.299], ["Si", 0.125, 0.625, 0.299], ["Si", 0.375, 0.875, 0.299], ["Si", 0.625, 0.125, 0.299], ["Si", 0.875, 0.375, 0.299], ["Si", 0.625, 0.625, 0.299], ["Si", 0.875, 0.875, 0.299], ["Si", 0.0, 0.0, 0.2563], ["Si", 0.25, 0.25, 0.2563], ["Si", 0.0, 0.5, 0.2563], ["Si", 0.25, 0.75, 0.2563], ["Si", 0.5, 0.0, 0.2563], ["Si", 0.75, 0.25, 0.2563], ["Si", 0.5, 0.5, 0.2563], ["Si", 0.75, 0.75, 0.2563], ["Si", 0.125, 0.375, 0.2136], ["Si", 0.375, 0.125, 0.2136], ["Si", 0.125, 0.875, 0.2136], ["Si", 0.375, 0.625, 0.2136], ["Si", 0.625, 0.375, 0.2136], ["Si", 0.875, 0.125, 0.2136], ["Si", 0.625, 0.875, 0.2136], ["Si", 0.875, 0.625, 0.2136], ["Si", 0.0, 0.25, 0.1709], ["Si", 0.25, 0.0, 0.1709], ["Si", 0.0, 0.75, 0.1709], ["Si", 0.25, 0.5, 0.1709], ["Si", 0.5, 0.25, 0.1709], ["Si", 0.75, 0.0, 0.1709], ["Si", 0.5, 0.75, 0.1709], ["Si", 0.75, 0.5, 0.1709], ["Si", 0.125, 0.125, 0.1281], ["Si", 0.375, 0.375, 0.1281], ["Si", 0.125, 0.625, 0.1281], ["Si", 0.375, 0.875, 0.1281], ["Si", 0.625, 0.125, 0.1281], ["Si", 0.875, 0.375, 0.1281], ["Si", 0.625, 0.625, 0.1281], ["Si", 0.875, 0.875, 0.1281], ["Si", 0.0075, 0.9932, 0.0867], ["Si", 0.2438, 0.255, 0.0838], ["Si", 0.0061, 0.493, 0.0833], ["Si", 0.2526, 0.7477, 0.086], ["Si", 0.4937, 0.006, 0.087], ["Si", 0.7587, 0.2444, 0.0843], ["Si", 0.5104, 0.4913, 0.0841], ["Si", 0.7525, 0.7518, 0.0856], ["Si", 0.1241, 0.3703, 0.0336], ["Si", 0.3681, 0.1269, 0.0437], ["Si", 0.1356, 0.8774, 0.0422], ["Si", 0.3775, 0.6183, 0.0453], ["Si", 0.6494, 0.3738, 0.0381], ["Si", 0.8889, 0.1156, 0.0435], ["Si", 0.62, 0.8847, 0.0463], ["Si", 0.8913, 0.6319, 0.0434], ["Si", 0.0126, 0.2163, 0.9926], ["Si", 0.2224, 0.0296, 0.9986], ["Si", 0.0493, 0.7216, 0.0014], ["Si", 0.2556, 0.5162, 0.9956], ["Si", 0.5104, 0.239, 0.0052], ["Si", 0.7785, 0.9652, 0.0062], ["Si", 0.5135, 0.739, 0.0077], ["Si", 0.742, 0.5559, 0.9976], ["O", 0.2416, 0.6785, 0.7492], ["O", 0.4211, 0.8237, 0.7302], ["Si", 0.3877, 0.1578, 0.701], ["O", 0.6416, 0.3703, 0.6444], ["Si", 0.0446, 0.0546, 0.8583], ["O", 0.8353, 0.81, 0.899], ["O", 0.3858, 0.3069, 0.7037], ["Si", 0.4061, 0.4101, 0.4953], ["O", 0.3482, 0.1149, 0.902], ["N", 0.0774, 0.6854, 0.6695], ["O", 0.7117, 0.9637, 0.8338], ["Si", 0.4453, 0.4289, 0.9346], ["O", 0.306, 0.459, 0.7646], ["O", 0.3025, 0.9188, 0.539], ["N", 0.702, 0.1918, 0.9053], ["O", 0.251, 0.8149, 0.4643], ["O", 0.9243, 0.7278, 0.5099], ["Si", 0.6232, 0.5835, 0.7397], ["O", 0.2209, 0.7829, 0.8229], ["O", 0.6609, 0.3219, 0.7208], ["Si", 0.6429, 0.3245, 0.7721], ["O", 0.2062, 0.2573, 0.7569], ["Si", 0.8935, 0.2189, 0.5679], ["O", 0.4892, 0.3211, 0.7785], ["O", 0.9218, 0.2592, 0.9516], ["Si", 0.1458, 0.7469, 0.7813], ["N", 0.7792, 0.6148, 0.9459], ["O", 0.6467, 0.6522, 0.439], ["O", 0.9679, 0.2667, 0.6111], ["Si", 0.3482, 0.8529, 0.834], ["O", 0.285, 0.9503, 0.9588], ["O", 0.7043, 0.5507, 0.6981], ["Si", 0.6224, 0.0224, 0.6607], ["N", 0.8529, 0.0749, 0.583], ["Si", 0.1595, 0.2904, 0.8344], ["O", 0.4444, 0.338, 0.9742], ["N", 0.3758, 0.8683, 0.886], ["N", 0.2396, 0.6184, 0.6006], ["O", 0.5021, 0.1095, 0.6746], ["N", 0.08, 0.8589, 0.7506], ["O", 0.6897, 0.3317, 0.8256], ["Ga", 0.846, 0.9161, 0.8583], ["O", 0.6212, 0.1156, 0.5406], ["Si", 0.8134, 0.0874, 0.7328], ["Si", 0.3441, 0.5896, 0.638], ["O", 0.2533, 0.061, 0.6058], ["O", 0.5688, 0.508, 0.928], ["Si", 0.8571, 0.2219, 0.9078], ["Si", 0.3586, 0.3246, 0.7536], ["O", 0.8423, 0.4826, 0.6125], ["Si", 0.3526, 0.8351, 0.5004], ["O", 0.3088, 0.2276, 0.8274], ["O", 0.8318, 0.8547, 0.4427], ["O", 0.0455, 0.6451, 0.7967], ["Si", 0.2843, 0.9797, 0.9101], ["O", 0.5624, 0.8893, 0.6725], ["N", 0.7221, 0.1623, 0.7699], ["O", 0.3486, 0.4694, 0.5377], ["Si", 0.2023, 0.0131, 0.6497], ["Ga", 0.9, 0.0435, 0.6387], ["O", 0.6137, 0.6288, 0.004], ["Si", 0.5072, 0.2091, 0.5441], ["O", 0.1299, 0.1769, 0.458], ["O", 0.7693, 0.3033, 0.5662], ["O", 0.5862, 0.9599, 0.9159], ["O", 0.1926, 0.3095, 0.8838], ["O", 0.4386, 0.484, 0.6273], ["N", 0.8711, 0.4923, 0.5286], ["Si", 0.4258, 0.835, 0.6795], ["O", 0.9795, 0.4259, 0.458], ["O", 0.3617, 0.7026, 0.5248], ["O", 0.7714, 0.0398, 0.9613], ["N", 0.768, 0.0635, 0.6806], ["O", 0.7346, 0.9035, 0.5382], ["O", 0.8638, 0.3628, 0.6803], ["Si", 0.6475, 0.0797, 0.938], ["N", 0.4478, 0.3409, 0.8891], ["Si", 0.7195, 0.4054, 0.6849], ["Si", 0.5107, 0.8309, 0.9138], ["O", 0.5029, 0.2805, 0.5887], ["N", 0.9605, 0.2445, 0.5201], ["Si", 0.1318, 0.1603, 0.7282], ["Si", 0.0484, 0.1289, 0.4975], ["Si", 0.0888, 0.6178, 0.6183], ["Si", 0.8014, 0.4236, 0.843], ["Ga", 0.8689, 0.8794, 0.5052], ["O", 0.4766, 0.5776, 0.727], ["O", 0.4614, 0.7873, 0.8093], ["O", 0.8153, 0.8308, 0.9859], ["Ga", 0.0677, 0.8375, 0.692], ["O", 0.5935, 0.7224, 0.892], ["O", 0.1544, 0.623, 0.9891], ["N", 0.533, 0.1259, 0.8281], ["N", 0.9679, 0.0039, 0.4806], ["O", 0.1541, 0.9946, 0.885], ["O", 0.6556, 0.4834, 0.7746], ["O", 0.3755, 0.1426, 0.5402], ["Si", 0.9376, 0.3937, 0.6367], ["O", 0.4195, 0.7046, 0.6562], ["O", 0.6376, 0.7245, 0.7555], ["N", 0.1237, 0.1245, 0.9762], ["O", 0.0763, 0.1724, 0.8284], ["O", 0.4764, 0.7825, 0.96], ["N", 0.0518, 0.9707, 0.6546], ["O", 0.4771, 0.5168, 0.4706], ["N", 0.1268, 0.5757, 0.524], ["Si", 0.5511, 0.4089, 0.6068], ["Si", 0.3331, 0.5726, 0.7343], ["O", 0.6352, 0.0066, 0.6108], ["Si", 0.3294, 0.2488, 0.8839], ["N", 0.9914, 0.1079, 0.7407], ["O", 0.4642, 0.9145, 0.4756], ["O", 0.6303, 0.4924, 0.5737], ["Si", 0.0236, 0.5022, 0.7866], ["O", 0.268, 0.5403, 0.6869], ["O", 0.9279, 0.0954, 0.8879], ["Si", 0.5297, 0.8233, 0.7657], ["Si", 0.9851, 0.6147, 0.5342], ["O", 0.5109, 0.3093, 0.5071], ["N", 0.983, 0.9525, 0.8242], ["O", 0.1358, 0.0919, 0.5369], ["O", 0.1163, 0.4143, 0.8131], ["Si", 0.6697, 0.5997, 0.9075], ["O", 0.8809, 0.3367, 0.8744], ["O", 0.3208, 0.5051, 0.947], ["O", 0.3222, 0.9883, 0.8123], ["O", 0.3945, 0.1285, 0.7526], ["O", 0.7354, 0.5376, 0.8659], ["O", 0.8887, 0.4622, 0.8029], ["O", 0.2981, 0.9034, 0.6653], ["O", 0.6173, 0.1137, 0.4478], ["N", 0.0682, 0.4713, 0.6455], ["Si", 0.6482, 0.0532, 0.8009], ["Si", 0.1022, 0.5442, 0.6906], ["O", 0.3058, 0.3439, 0.4653], ["O", 0.0529, 0.4909, 0.7353], ["O", 0.5803, 0.9615, 0.7667], ["Ga", 0.5859, 0.2497, 0.8671], ["Si", 0.3989, 0.1116, 0.8044], ["Si", 0.9792, 0.9632, 0.771], ["Si", 0.7745, 0.4536, 0.5679], ["Si", 0.2633, 0.5952, 0.5431], ["Si", 0.8929, 0.3694, 0.4938], ["O", 0.5538, 0.1296, 0.9728], ["O", 0.1231, 0.6204, 0.4356], ["O", 0.0055, 0.7492, 0.9525], ["O", 0.8387, 0.9486, 0.7531], ["Si", 0.2671, 0.0536, 0.5547], ["N", 0.2323, 0.1194, 0.6898], ["O", 0.9853, 0.6586, 0.5859], ["Si", 0.8596, 0.7529, 0.9448], ["Si", 0.7098, 0.0224, 0.5664], ["O", 0.7714, 0.3079, 0.4711]]}, "definitions": "The barrier for holes is the channel's valence edge less the insulator's, and that for electrons is the insulator's conduction edge less the channel's. By our own rule, the glass's valence edge passes over one filled level for every 20 anions, which in oxides usually puts it 0.2 to 0.7 eV under the highest, and with nitrogen can put it further. Its conduction edge passes over up to as many empty levels that are spread over fewer than ten atoms.", "run_times": ["r²SCAN and HSE06 on the channel's crystal in our DFT code (8 atoms): 26 s on 16 vCPUs (Intel Xeon).", "melt, quench and vibrations of the glass with PET-MAD, 6 runs (119 atoms): 2,761 to 3,071 s each on 4 vCPUs (AMD EPYC).", "r²SCAN relaxation of the glass in our DFT code, 5 runs (119 atoms): 201 to 391 s each on 16 vCPUs (Intel Xeon).", "levels of the glass in our DFT code, once with HSE06 and twice with dielectric-dependent PBE0, 5 runs (119 atoms): 186 to 902 s each on 16 vCPUs (AMD EPYC, Intel Xeon).", "r²SCAN relaxation of the glass in our DFT code, with no result: 1,004 s on 16 vCPUs (Intel Xeon).", "melt and quench of the insulator on the channel with PET-MAD, 10 runs (241 atoms): 746 to 1,467 s each on 16 vCPUs (AMD EPYC, Intel Xeon).", "r²SCAN relaxation of the stack in our DFT code, 10 runs (241 atoms): 98 to 322 s each on 16 vCPUs (AMD EPYC, Intel Xeon)."]}